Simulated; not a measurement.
{"material": "amorphous Ga₀.₉Y₀.₁O₁.₅ on 4H-SiC", "family": "amorphous insulators on GaN and silicon carbide", "design": {"channel": "4H-SiC", "host": "Ga", "guest": "Y", "share": 0.1, "nitrogen": 0}, "what": "one periodic stack of amorphous Ga₀.₉Y₀.₁O₁.₅ and 4H-SiC(0001), with two interfaces", "formula": "Ga40Y4C120H24O78Si120", "method": "Quenched from the melt with the learned potential PET-MAD, and partly relaxed in r²SCAN with the channel's inner planes held. The barriers use this stack's line-up, HSE06 edges for the channel, and dielectric-dependent PBE0 edges for the vibrating glass. The channel is two mirrored halves, whose backs are capped with hydrogen and face each other across a gap.", "check_against_measurements": {"summary": "Barriers for holes were compared with 18 photoemission values from three groups, mostly of simple oxides on GaN. A change of insulator within one group's values was 0.63 eV off, against 1.03 eV for predicting no change, but among the metal oxides alone it was hardly better than predicting no change. Barriers for electrons failed the same check (1.6 eV off, no better than no change), and oxynitrides, the interface's own dipole and the other properties are unchecked.", "properties": {"barrier for holes": {"bar": "missed, with an error in a change of 0.63 eV, where 0.5 was allowed and predicting no change gives 1.03", "least_change_taken_as_resolved": "0.65 eV"}}, "failed": {"barrier for electrons": "an error in a change of 1.63 eV, against a bar of 0.50 and 1.60 for predicting no change"}}, "caveats": ["The hybrid's gaps of these glasses can miss those of real films by about 2 eV either way. Silica's is 9.9 eV against a measured 8.9 (Afanas'ev and Stesmans, 2000), and MgO's barriers on GaN are 2.3 eV for holes and 0.1 for electrons, against a measured 1.2 and 2.8 (Supardan and colleagues, 2019)."], "caution": "Some of these results are doubtful; see the notes after them.", "quench_ps": 14.4, "barriers_ev": {"electrons": -1.203, "holes": 2.935}, "r2scan_gap_at_one_k_point_ev": 1.286, "largest_force_left_ev_angstrom": 0.093, "structure_from_learned_potential": {"lattice_angstrom": [[9.228, 5.328, 0.0], [-9.228, 5.328, 0.0], [0.0, 0.0, 45.011]], "sites_fractional": [["Si", 0.9946, 0.4965, 0.6073], ["Si", 0.1625, 0.8334, 0.6087], ["Si", 0.9948, 0.9966, 0.6103], ["Si", 0.1612, 0.3361, 0.6094], ["Si", 0.3299, 0.6704, 0.6102], ["Si", 0.3291, 0.1674, 0.6093], ["Si", 0.4985, 0.5025, 0.611], ["Si", 0.6636, 0.8344, 0.6096], ["Si", 0.496, 0.9999, 0.609], ["Si", 0.6629, 0.3313, 0.6101], ["Si", 0.8312, 0.6644, 0.6081], ["Si", 0.8292, 0.1631, 0.6091], ["C", 0.1623, 0.6664, 0.595], ["C", 0.3299, 0.0004, 0.595], ["C", 0.1622, 0.1669, 0.5961], ["C", 0.3312, 0.5027, 0.596], ["C", 0.497, 0.8346, 0.5953], ["C", 0.4978, 0.3337, 0.5961], ["C", 0.6649, 0.667, 0.5954], ["C", 0.8315, 0.9988, 0.595], ["C", 0.6627, 0.1661, 0.5955], ["C", 0.8277, 0.4963, 0.5947], ["C", 0.9972, 0.8326, 0.5948], ["C", 0.9952, 0.3309, 0.5943], ["Si", 0.1663, 0.6669, 0.553], ["Si", 0.3328, 0.0001, 0.553], ["Si", 0.1656, 0.1667, 0.5536], ["Si", 0.3333, 0.5008, 0.5537], ["Si", 0.4994, 0.8334, 0.5533], ["Si", 0.4997, 0.3335, 0.5536], ["Si", 0.666, 0.6666, 0.5534], ["Si", 0.8333, 0.9998, 0.5533], ["Si", 0.6658, 0.1666, 0.5532], ["Si", 0.8317, 0.499, 0.5528], ["Si", 0.9996, 0.8334, 0.553], ["Si", 0.9993, 0.3326, 0.5528], ["C", 0.1667, 0.5, 0.539], ["C", 0.3333, 0.8333, 0.539], ["C", 0.1667, 1.0, 0.539], ["C", 0.3333, 0.3333, 0.539], ["C", 0.5, 0.6667, 0.539], ["C", 0.5, 0.1667, 0.539], ["C", 0.6667, 0.5, 0.539], ["C", 0.8333, 0.8333, 0.539], ["C", 0.6667, 1.0, 0.539], ["C", 0.8333, 0.3333, 0.539], ["C", 0.0, 0.6667, 0.539], ["C", 0.0, 0.1667, 0.539], ["Si", 0.1667, 0.5, 0.497], ["Si", 0.3333, 0.8333, 0.497], ["Si", 0.1667, 1.0, 0.497], ["Si", 0.3333, 0.3333, 0.497], ["Si", 0.5, 0.6667, 0.497], ["Si", 0.5, 0.1667, 0.497], ["Si", 0.6667, 0.5, 0.497], ["Si", 0.8333, 0.8333, 0.497], ["Si", 0.6667, 1.0, 0.497], ["Si", 0.8333, 0.3333, 0.497], ["Si", 0.0, 0.6667, 0.497], ["Si", 0.0, 0.1667, 0.497], ["C", 0.1667, 0.6667, 0.4829], ["C", 0.3333, 0.0, 0.4829], ["C", 0.1667, 0.1667, 0.4829], ["C", 0.3333, 0.5, 0.4829], ["C", 0.5, 0.8333, 0.4829], ["C", 0.5, 0.3333, 0.4829], ["C", 0.6667, 0.6667, 0.4829], ["C", 0.8333, 0.0, 0.4829], ["C", 0.6667, 0.1667, 0.4829], ["C", 0.8333, 0.5, 0.4829], ["C", 0.0, 0.8333, 0.4829], ["C", 0.0, 0.3333, 0.4829], ["Si", 0.1667, 0.6667, 0.441], ["Si", 0.3333, 0.0, 0.441], ["Si", 0.1667, 0.1667, 0.441], ["Si", 0.3333, 0.5, 0.441], ["Si", 0.5, 0.8333, 0.441], ["Si", 0.5, 0.3333, 0.441], ["Si", 0.6667, 0.6667, 0.441], ["Si", 0.8333, 0.0, 0.441], ["Si", 0.6667, 0.1667, 0.441], ["Si", 0.8333, 0.5, 0.441], ["Si", 0.0, 0.8333, 0.441], ["Si", 0.0, 0.3333, 0.441], ["C", 1.0, 0.5, 0.4272], ["C", 0.1667, 0.8333, 0.4272], ["C", 0.0, 0.0, 0.4272], ["C", 0.1667, 0.3333, 0.4272], ["C", 0.3333, 0.6667, 0.4272], ["C", 0.3333, 0.1667, 0.4272], ["C", 0.5, 0.5, 0.4272], ["C", 0.6667, 0.8333, 0.4272], ["C", 0.5, 1.0, 0.4272], ["C", 0.6667, 0.3333, 0.4272], ["C", 0.8333, 0.6667, 0.4272], ["C", 0.8333, 0.1667, 0.4272], ["Si", 1.0, 0.5, 0.3851], ["Si", 0.1667, 0.8333, 0.3851], ["Si", 0.0, 0.0, 0.3851], ["Si", 0.1667, 0.3333, 0.3851], ["Si", 0.3333, 0.6667, 0.3851], ["Si", 0.3333, 0.1667, 0.3851], ["Si", 0.5, 0.5, 0.3851], ["Si", 0.6667, 0.8333, 0.3851], ["Si", 0.5, 1.0, 0.3851], ["Si", 0.6667, 0.3333, 0.3851], ["Si", 0.8333, 0.6667, 0.3851], ["Si", 0.8333, 0.1667, 0.3851], ["C", 0.1667, 0.6667, 0.3711], ["C", 0.3333, 0.0, 0.3711], ["C", 0.1667, 0.1667, 0.3711], ["C", 0.3333, 0.5, 0.3711], ["C", 0.5, 0.8333, 0.3711], ["C", 0.5, 0.3333, 0.3711], ["C", 0.6667, 0.6667, 0.3711], ["C", 0.8333, 0.0, 0.3711], ["C", 0.6667, 0.1667, 0.3711], ["C", 0.8333, 0.5, 0.3711], ["C", 0.0, 0.8333, 0.3711], ["C", 0.0, 0.3333, 0.3711], ["H", 0.1667, 0.6667, 0.3473], ["H", 0.3333, 0.0, 0.3473], ["H", 0.1667, 0.1667, 0.3473], ["H", 0.3333, 0.5, 0.3473], ["H", 0.5, 0.8333, 0.3473], ["H", 0.5, 0.3333, 0.3473], ["H", 0.6667, 0.6667, 0.3473], ["H", 0.8333, 0.0, 0.3473], ["H", 0.6667, 0.1667, 0.3473], ["H", 0.8333, 0.5, 0.3473], ["H", 0.0, 0.8333, 0.3473], ["H", 0.0, 0.3333, 0.3473], ["Si", 0.0017, 0.503, 0.0003], ["Si", 0.1709, 0.8419, 0.0015], ["Si", 0.0038, 0.0054, 0.9974], ["Si", 0.168, 0.3352, 0.001], ["Si", 0.3358, 0.67, 0.0013], ["Si", 0.3434, 0.1773, 0.999], ["Si", 0.5054, 0.5066, 0.0003], ["Si", 0.6646, 0.8345, 0.9977], ["Si", 0.5055, 0.0084, 0.9991], ["Si", 0.6735, 0.341, 0.0018], ["Si", 0.8378, 0.6721, 0.9994], ["Si", 0.8397, 0.171, 0.9987], ["C", 0.1689, 0.6716, 0.0138], ["C", 0.3385, 0.0079, 0.0136], ["C", 0.1707, 0.1688, 0.0132], ["C", 0.3354, 0.5028, 0.0143], ["C", 0.5018, 0.8385, 0.0136], ["C", 0.5053, 0.3402, 0.0147], ["C", 0.6706, 0.672, 0.0134], ["C", 0.8353, 0.0018, 0.0118], ["C", 0.6732, 0.171, 0.0138], ["C", 0.8385, 0.507, 0.0147], ["C", 0.0034, 0.8404, 0.0135], ["C", 0.0027, 0.3363, 0.0143], ["Si", 0.1668, 0.6673, 0.056], ["Si", 0.3345, 0.0019, 0.0557], ["Si", 0.1672, 0.1663, 0.0554], ["Si", 0.3337, 0.5003, 0.0561], ["Si", 0.5007, 0.8346, 0.0556], ["Si", 0.5006, 0.3344, 0.0561], ["Si", 0.6674, 0.6677, 0.0555], ["Si", 0.8336, 0.0001, 0.0548], ["Si", 0.668, 0.1669, 0.0557], ["Si", 0.8342, 0.5013, 0.0561], ["Si", 0.0003, 0.835, 0.0556], ["Si", 1.0, 0.3335, 0.056], ["C", 0.1667, 0.5, 0.0698], ["C", 0.3333, 0.8333, 0.0698], ["C", 0.1667, 1.0, 0.0698], ["C", 0.3333, 0.3333, 0.0698], ["C", 0.5, 0.6667, 0.0698], ["C", 0.5, 0.1667, 0.0698], ["C", 0.6667, 0.5, 0.0698], ["C", 0.8333, 0.8333, 0.0698], ["C", 0.6667, 1.0, 0.0698], ["C", 0.8333, 0.3333, 0.0698], ["C", 0.0, 0.6667, 0.0698], ["C", 0.0, 0.1667, 0.0698], ["Si", 0.1667, 0.5, 0.1119], ["Si", 0.3333, 0.8333, 0.1119], ["Si", 0.1667, 1.0, 0.1119], ["Si", 0.3333, 0.3333, 0.1119], ["Si", 0.5, 0.6667, 0.1119], ["Si", 0.5, 0.1667, 0.1119], ["Si", 0.6667, 0.5, 0.1119], ["Si", 0.8333, 0.8333, 0.1119], ["Si", 0.6667, 1.0, 0.1119], ["Si", 0.8333, 0.3333, 0.1119], ["Si", 0.0, 0.6667, 0.1119], ["Si", 0.0, 0.1667, 0.1119], ["C", 0.1667, 0.6667, 0.1259], ["C", 0.3333, 0.0, 0.1259], ["C", 0.1667, 0.1667, 0.1259], ["C", 0.3333, 0.5, 0.1259], ["C", 0.5, 0.8333, 0.1259], ["C", 0.5, 0.3333, 0.1259], ["C", 0.6667, 0.6667, 0.1259], ["C", 0.8333, 0.0, 0.1259], ["C", 0.6667, 0.1667, 0.1259], ["C", 0.8333, 0.5, 0.1259], ["C", 0.0, 0.8333, 0.1259], ["C", 0.0, 0.3333, 0.1259], ["Si", 0.1667, 0.6667, 0.1678], ["Si", 0.3333, 0.0, 0.1678], ["Si", 0.1667, 0.1667, 0.1678], ["Si", 0.3333, 0.5, 0.1678], ["Si", 0.5, 0.8333, 0.1678], ["Si", 0.5, 0.3333, 0.1678], ["Si", 0.6667, 0.6667, 0.1678], ["Si", 0.8333, 0.0, 0.1678], ["Si", 0.6667, 0.1667, 0.1678], ["Si", 0.8333, 0.5, 0.1678], ["Si", 0.0, 0.8333, 0.1678], ["Si", 0.0, 0.3333, 0.1678], ["C", 1.0, 0.5, 0.1817], ["C", 0.1667, 0.8333, 0.1817], ["C", 0.0, 0.0, 0.1817], ["C", 0.1667, 0.3333, 0.1817], ["C", 0.3333, 0.6667, 0.1817], ["C", 0.3333, 0.1667, 0.1817], ["C", 0.5, 0.5, 0.1817], ["C", 0.6667, 0.8333, 0.1817], ["C", 0.5, 1.0, 0.1817], ["C", 0.6667, 0.3333, 0.1817], ["C", 0.8333, 0.6667, 0.1817], ["C", 0.8333, 0.1667, 0.1817], ["Si", 1.0, 0.5, 0.2238], ["Si", 0.1667, 0.8333, 0.2238], ["Si", 0.0, 0.0, 0.2238], ["Si", 0.1667, 0.3333, 0.2238], ["Si", 0.3333, 0.6667, 0.2238], ["Si", 0.3333, 0.1667, 0.2238], ["Si", 0.5, 0.5, 0.2238], ["Si", 0.6667, 0.8333, 0.2238], ["Si", 0.5, 1.0, 0.2238], ["Si", 0.6667, 0.3333, 0.2238], ["Si", 0.8333, 0.6667, 0.2238], ["Si", 0.8333, 0.1667, 0.2238], ["C", 0.1667, 0.6667, 0.2378], ["C", 0.3333, 0.0, 0.2378], ["C", 0.1667, 0.1667, 0.2378], ["C", 0.3333, 0.5, 0.2378], ["C", 0.5, 0.8333, 0.2378], ["C", 0.5, 0.3333, 0.2378], ["C", 0.6667, 0.6667, 0.2378], ["C", 0.8333, 0.0, 0.2378], ["C", 0.6667, 0.1667, 0.2378], ["C", 0.8333, 0.5, 0.2378], ["C", 0.0, 0.8333, 0.2378], ["C", 0.0, 0.3333, 0.2378], ["H", 0.1667, 0.6667, 0.2615], ["H", 0.3333, 0.0, 0.2615], ["H", 0.1667, 0.1667, 0.2615], ["H", 0.3333, 0.5, 0.2615], ["H", 0.5, 0.8333, 0.2615], ["H", 0.5, 0.3333, 0.2615], ["H", 0.6667, 0.6667, 0.2615], ["H", 0.8333, 0.0, 0.2615], ["H", 0.6667, 0.1667, 0.2615], ["H", 0.8333, 0.5, 0.2615], ["H", 0.0, 0.8333, 0.2615], ["H", 0.0, 0.3333, 0.2615], ["O", 0.2165, 0.6119, 0.8732], ["O", 0.0077, 0.0075, 0.9599], ["O", 0.4813, 0.2789, 0.7], ["O", 0.9788, 0.4862, 0.6435], ["Ga", 0.4319, 0.9626, 0.8904], ["O", 0.6398, 0.9735, 0.7605], ["Ga", 0.1533, 0.9954, 0.6692], ["Ga", 0.8219, 0.5023, 0.6687], ["O", 0.4983, 0.8452, 0.8226], ["O", 0.1482, 0.3238, 0.8591], ["O", 0.6015, 0.7087, 0.7791], ["O", 0.8218, 0.1598, 0.6445], ["O", 0.5405, 0.4041, 0.8825], ["O", 0.7255, 0.2799, 0.916], ["Ga", 0.5687, 0.588, 0.8755], ["O", 0.8362, 0.074, 0.8301], ["Ga", 0.3552, 0.651, 0.72], ["Ga", 0.4754, 0.189, 0.795], ["O", 0.3348, 0.0118, 0.6911], ["O", 0.0234, 0.8527, 0.7018], ["O", 0.628, 0.2014, 0.8186], ["O", 0.2598, 0.8961, 0.8676], ["O", 0.8805, 0.8914, 0.7558], ["Ga", 0.3521, 0.6709, 0.8413], ["Ga", 0.2197, 0.3027, 0.7573], ["O", 0.9578, 0.4536, 0.7947], ["O", 0.4026, 0.8203, 0.9164], ["Ga", 0.2451, 0.7474, 0.9423], ["Ga", 0.5745, 0.4483, 0.7227], ["Ga", 0.0136, 0.4921, 0.8332], ["O", 0.4242, 0.544, 0.8459], ["O", 0.2588, 0.7504, 0.7046], ["O", 0.1541, 0.3469, 0.6457], ["Ga", 0.0676, 0.7113, 0.7144], ["O", 0.4987, 0.5013, 0.6468], ["O", 0.8481, 0.681, 0.9636], ["Ga", 0.6092, 0.5459, 0.7892], ["O", 0.2984, 0.1797, 0.8515], ["O", 0.6654, 0.8382, 0.6452], ["Ga", 0.519, 0.1609, 0.6726], ["Ga", 0.9726, 0.3178, 0.7354], ["O", 0.8629, 0.1831, 0.9618], ["O", 0.6257, 0.7393, 0.9029], ["O", 0.0268, 0.3337, 0.9152], ["O", 0.5045, 0.0243, 0.9631], ["O", 0.3391, 0.7168, 0.7594], ["O", 0.6013, 0.0548, 0.8699], ["Ga", 0.9972, 0.8001, 0.9401], ["O", 0.0058, 0.1727, 0.7498], ["O", 0.0029, 0.5014, 0.9642], ["O", 0.644, 0.8248, 0.962], ["O", 0.1524, 0.4474, 0.751], ["Ga", 0.3218, 0.8387, 0.6674], ["O", 0.9031, 0.0637, 0.8959], ["Ga", 0.887, 0.7243, 0.8333], ["O", 0.4706, 0.3655, 0.8057], ["Ga", 0.6448, 0.0427, 0.8303], ["Ga", 0.1139, 0.7172, 0.8808], ["O", 0.2242, 0.2365, 0.9145], ["O", 0.6682, 0.4715, 0.7579], ["O", 0.6664, 0.3289, 0.6483], ["Ga", 0.8856, 0.3494, 0.9398], ["O", 0.3725, 0.2072, 0.9625], ["O", 0.3244, 0.1651, 0.6461], ["O", 0.9627, 0.2813, 0.6957], ["Ga", 0.9456, 0.193, 0.8637], ["O", 0.0276, 0.6469, 0.7542], ["Y", 0.6769, 0.2941, 0.8704], ["O", 0.8258, 0.9724, 0.7046], ["O", 0.1707, 0.8464, 0.9642], ["O", 0.9695, 0.5342, 0.6956], ["O", 0.1669, 0.3225, 0.9645], ["O", 0.7195, 0.5586, 0.6968], ["O", 0.6419, 0.117, 0.699], ["O", 0.2023, 0.6033, 0.8153], ["O", 0.8369, 0.6551, 0.6446], ["O", 0.328, 0.0119, 0.8045], ["Ga", 0.4995, 0.8065, 0.782], ["O", 0.1682, 0.1366, 0.6973], ["Ga", 0.8458, 0.4958, 0.7699], ["Y", 0.3245, 0.3564, 0.6769], ["O", 0.1693, 0.8457, 0.6459], ["Ga", 0.0177, 0.0187, 0.7254], ["Ga", 0.3562, 0.2319, 0.8899], ["O", 0.9749, 0.6299, 0.8521], ["Ga", 0.8036, 0.1106, 0.6826], ["O", 0.1766, 0.2669, 0.7988], ["Ga", 0.7041, 0.8532, 0.7402], ["Ga", 0.2217, 0.9911, 0.8361], ["Ga", 0.3349, 0.1235, 0.7246], ["Ga", 0.0177, 0.1632, 0.9347], ["O", 0.4855, 0.0016, 0.6464], ["O", 0.3203, 0.687, 0.6461], ["O", 0.0809, 0.6838, 0.9198], ["Ga", 0.3032, 0.3401, 0.8304], ["O", 0.3899, 0.4126, 0.7351], ["O", 0.3676, 0.5212, 0.9154], ["Y", 0.9746, 0.0484, 0.7933], ["O", 0.7506, 0.7298, 0.8576], ["O", 0.4413, 0.131, 0.9064], ["O", 0.0269, 0.9155, 0.8265], ["Ga", 0.5493, 0.1939, 0.943], ["Ga", 0.8202, 0.8625, 0.8913], ["Ga", 0.1483, 0.588, 0.7746], ["O", 0.8055, 0.3106, 0.7484], ["O", 0.971, 0.8401, 0.9026], ["Ga", 0.4999, 0.7084, 0.9355], ["O", 0.8987, 0.3406, 0.8584], ["O", 0.9924, 0.9779, 0.6467], ["Ga", 0.6394, 0.1347, 0.7403], ["O", 0.4858, 0.1518, 0.7538], ["O", 0.3327, 0.6677, 0.9643], ["O", 0.1979, 0.1036, 0.7525], ["O", 0.7903, 0.5922, 0.8046], ["O", 0.5582, 0.7241, 0.7151], ["Ga", 0.3389, 0.3663, 0.9447], ["Y", 0.7613, 0.7677, 0.6765], ["Ga", 0.1962, 0.443, 0.8935], ["O", 0.6838, 0.3454, 0.9659], ["O", 0.2511, 0.5001, 0.6945], ["O", 0.497, 0.5134, 0.9639], ["Ga", 0.0827, 0.4502, 0.6729]]}, "structure_after_r2scan": {"lattice_angstrom": [[9.228, 5.328, 0.0], [-9.228, 5.328, 0.0], [0.0, 0.0, 45.011]], "sites_fractional": [["Si", 0.9967, 0.4953, 0.6076], ["Si", 0.1636, 0.8306, 0.6081], ["Si", 0.9981, 0.9965, 0.6098], ["Si", 0.1618, 0.3323, 0.609], ["Si", 0.3321, 0.6686, 0.6098], ["Si", 0.3289, 0.1643, 0.6092], ["Si", 0.4982, 0.5011, 0.611], ["Si", 0.6666, 0.8382, 0.6091], ["Si", 0.4968, 0.9976, 0.6082], ["Si", 0.6641, 0.3286, 0.6101], ["Si", 0.8318, 0.6627, 0.6089], ["Si", 0.831, 0.1625, 0.6089], ["C", 0.164, 0.6644, 0.595], ["C", 0.3305, 0.9986, 0.5948], ["C", 0.1639, 0.1657, 0.5954], ["C", 0.3318, 0.5003, 0.5962], ["C", 0.4982, 0.8329, 0.5948], ["C", 0.4987, 0.3328, 0.5967], ["C", 0.6655, 0.667, 0.5962], ["C", 0.8342, 0.9994, 0.5947], ["C", 0.6639, 0.1645, 0.5954], ["C", 0.8292, 0.4956, 0.5952], ["C", 0.9975, 0.83, 0.5951], ["C", 0.9967, 0.3302, 0.5944], ["Si", 0.1664, 0.6663, 0.553], ["Si", 0.3327, 0.9998, 0.5529], ["Si", 0.1659, 0.1665, 0.5533], ["Si", 0.3334, 0.5003, 0.5536], ["Si", 0.4996, 0.8331, 0.553], ["Si", 0.4998, 0.3334, 0.5537], ["Si", 0.6663, 0.6667, 0.5536], ["Si", 0.8339, 1.0, 0.5531], ["Si", 0.666, 0.1664, 0.5531], ["Si", 0.8321, 0.4988, 0.553], ["Si", 0.9994, 0.8327, 0.553], ["Si", 0.9995, 0.3324, 0.5528], ["C", 0.1667, 0.5, 0.539], ["C", 0.3333, 0.8333, 0.539], ["C", 0.1667, 1.0, 0.539], ["C", 0.3333, 0.3333, 0.539], ["C", 0.5, 0.6667, 0.539], ["C", 0.5, 0.1667, 0.539], ["C", 0.6667, 0.5, 0.539], ["C", 0.8333, 0.8333, 0.539], ["C", 0.6667, 1.0, 0.539], ["C", 0.8333, 0.3333, 0.539], ["C", 0.0, 0.6667, 0.539], ["C", 0.0, 0.1667, 0.539], ["Si", 0.1667, 0.5, 0.497], ["Si", 0.3333, 0.8333, 0.497], ["Si", 0.1667, 1.0, 0.497], ["Si", 0.3333, 0.3333, 0.497], ["Si", 0.5, 0.6667, 0.497], ["Si", 0.5, 0.1667, 0.497], ["Si", 0.6667, 0.5, 0.497], ["Si", 0.8333, 0.8333, 0.497], ["Si", 0.6667, 1.0, 0.497], ["Si", 0.8333, 0.3333, 0.497], ["Si", 0.0, 0.6667, 0.497], ["Si", 0.0, 0.1667, 0.497], ["C", 0.1667, 0.6667, 0.4829], ["C", 0.3333, 0.0, 0.4829], ["C", 0.1667, 0.1667, 0.4829], ["C", 0.3333, 0.5, 0.4829], ["C", 0.5, 0.8333, 0.4829], ["C", 0.5, 0.3333, 0.4829], ["C", 0.6667, 0.6667, 0.4829], ["C", 0.8333, 0.0, 0.4829], ["C", 0.6667, 0.1667, 0.4829], ["C", 0.8333, 0.5, 0.4829], ["C", 0.0, 0.8333, 0.4829], ["C", 0.0, 0.3333, 0.4829], ["Si", 0.1667, 0.6667, 0.441], ["Si", 0.3333, 0.0, 0.441], ["Si", 0.1667, 0.1667, 0.441], ["Si", 0.3333, 0.5, 0.441], ["Si", 0.5, 0.8333, 0.441], ["Si", 0.5, 0.3333, 0.441], ["Si", 0.6667, 0.6667, 0.441], ["Si", 0.8333, 0.0, 0.441], ["Si", 0.6667, 0.1667, 0.441], ["Si", 0.8333, 0.5, 0.441], ["Si", 0.0, 0.8333, 0.441], ["Si", 0.0, 0.3333, 0.441], ["C", 1.0, 0.5, 0.4272], ["C", 0.1667, 0.8333, 0.4272], ["C", 0.0, 0.0, 0.4272], ["C", 0.1667, 0.3333, 0.4272], ["C", 0.3333, 0.6667, 0.4272], ["C", 0.3333, 0.1667, 0.4272], ["C", 0.5, 0.5, 0.4272], ["C", 0.6667, 0.8333, 0.4272], ["C", 0.5, 1.0, 0.4272], ["C", 0.6667, 0.3333, 0.4272], ["C", 0.8333, 0.6667, 0.4272], ["C", 0.8333, 0.1667, 0.4272], ["Si", 1.0, 0.5, 0.3851], ["Si", 0.1667, 0.8333, 0.3851], ["Si", 0.0, 0.0, 0.3851], ["Si", 0.1667, 0.3333, 0.3851], ["Si", 0.3333, 0.6667, 0.3851], ["Si", 0.3333, 0.1667, 0.3851], ["Si", 0.5, 0.5, 0.3851], ["Si", 0.6667, 0.8333, 0.3851], ["Si", 0.5, 1.0, 0.3851], ["Si", 0.6667, 0.3333, 0.3851], ["Si", 0.8333, 0.6667, 0.3851], ["Si", 0.8333, 0.1667, 0.3851], ["C", 0.1667, 0.6667, 0.3711], ["C", 0.3333, 0.0, 0.3711], ["C", 0.1667, 0.1667, 0.3711], ["C", 0.3333, 0.5, 0.3711], ["C", 0.5, 0.8333, 0.3711], ["C", 0.5, 0.3333, 0.3711], ["C", 0.6667, 0.6667, 0.3711], ["C", 0.8333, 0.0, 0.3711], ["C", 0.6667, 0.1667, 0.3711], ["C", 0.8333, 0.5, 0.3711], ["C", 0.0, 0.8333, 0.3711], ["C", 0.0, 0.3333, 0.3711], ["H", 0.1667, 0.6667, 0.3473], ["H", 0.3333, 0.0, 0.3473], ["H", 0.1667, 0.1667, 0.3473], ["H", 0.3333, 0.5, 0.3473], ["H", 0.5, 0.8333, 0.3473], ["H", 0.5, 0.3333, 0.3473], ["H", 0.6667, 0.6667, 0.3473], ["H", 0.8333, 0.0, 0.3473], ["H", 0.6667, 0.1667, 0.3473], ["H", 0.8333, 0.5, 0.3473], ["H", 0.0, 0.8333, 0.3473], ["H", 0.0, 0.3333, 0.3473], ["Si", 0.9976, 0.4974, 0.9993], ["Si", 0.1687, 0.8377, 0.0015], ["Si", 0.0017, 0.0022, 0.9976], ["Si", 0.1668, 0.3318, 0.0006], ["Si", 0.3348, 0.666, 0.001], ["Si", 0.3406, 0.1726, 0.9991], ["Si", 0.5037, 0.5038, 0.0005], ["Si", 0.6649, 0.8319, 0.9982], ["Si", 0.5, 0.0001, 0.9997], ["Si", 0.6698, 0.3354, 0.001], ["Si", 0.8366, 0.6676, 0.9991], ["Si", 0.837, 0.1657, 0.9989], ["C", 0.1665, 0.6668, 0.0131], ["C", 0.3361, 0.0039, 0.0138], ["C", 0.1694, 0.1661, 0.0132], ["C", 0.3341, 0.4997, 0.014], ["C", 0.5003, 0.8342, 0.0138], ["C", 0.5033, 0.337, 0.0142], ["C", 0.6699, 0.6687, 0.0132], ["C", 0.8338, 0.9987, 0.0124], ["C", 0.6689, 0.1655, 0.0132], ["C", 0.8352, 0.5016, 0.0142], ["C", 0.0013, 0.8363, 0.0132], ["C", 0.001, 0.3329, 0.0137], ["Si", 0.1663, 0.6662, 0.0557], ["Si", 0.3338, 0.0012, 0.0559], ["Si", 0.167, 0.1659, 0.0555], ["Si", 0.3333, 0.4998, 0.056], ["Si", 0.5004, 0.8339, 0.0558], ["Si", 0.5004, 0.3342, 0.056], ["Si", 0.6674, 0.6669, 0.0555], ["Si", 0.8333, 0.9995, 0.0551], ["Si", 0.6673, 0.1659, 0.0556], ["Si", 0.8335, 0.5003, 0.0559], ["Si", 0.9999, 0.8343, 0.0556], ["Si", 0.9998, 0.333, 0.0557], ["C", 0.1667, 0.5, 0.0698], ["C", 0.3333, 0.8333, 0.0698], ["C", 0.1667, 1.0, 0.0698], ["C", 0.3333, 0.3333, 0.0698], ["C", 0.5, 0.6667, 0.0698], ["C", 0.5, 0.1667, 0.0698], ["C", 0.6667, 0.5, 0.0698], ["C", 0.8333, 0.8333, 0.0698], ["C", 0.6667, 1.0, 0.0698], ["C", 0.8333, 0.3333, 0.0698], ["C", 0.0, 0.6667, 0.0698], ["C", 0.0, 0.1667, 0.0698], ["Si", 0.1667, 0.5, 0.1119], ["Si", 0.3333, 0.8333, 0.1119], ["Si", 0.1667, 1.0, 0.1119], ["Si", 0.3333, 0.3333, 0.1119], ["Si", 0.5, 0.6667, 0.1119], ["Si", 0.5, 0.1667, 0.1119], ["Si", 0.6667, 0.5, 0.1119], ["Si", 0.8333, 0.8333, 0.1119], ["Si", 0.6667, 1.0, 0.1119], ["Si", 0.8333, 0.3333, 0.1119], ["Si", 0.0, 0.6667, 0.1119], ["Si", 0.0, 0.1667, 0.1119], ["C", 0.1667, 0.6667, 0.1259], ["C", 0.3333, 0.0, 0.1259], ["C", 0.1667, 0.1667, 0.1259], ["C", 0.3333, 0.5, 0.1259], ["C", 0.5, 0.8333, 0.1259], ["C", 0.5, 0.3333, 0.1259], ["C", 0.6667, 0.6667, 0.1259], ["C", 0.8333, 0.0, 0.1259], ["C", 0.6667, 0.1667, 0.1259], ["C", 0.8333, 0.5, 0.1259], ["C", 0.0, 0.8333, 0.1259], ["C", 0.0, 0.3333, 0.1259], ["Si", 0.1667, 0.6667, 0.1678], ["Si", 0.3333, 0.0, 0.1678], ["Si", 0.1667, 0.1667, 0.1678], ["Si", 0.3333, 0.5, 0.1678], ["Si", 0.5, 0.8333, 0.1678], ["Si", 0.5, 0.3333, 0.1678], ["Si", 0.6667, 0.6667, 0.1678], ["Si", 0.8333, 0.0, 0.1678], ["Si", 0.6667, 0.1667, 0.1678], ["Si", 0.8333, 0.5, 0.1678], ["Si", 0.0, 0.8333, 0.1678], ["Si", 0.0, 0.3333, 0.1678], ["C", 1.0, 0.5, 0.1817], ["C", 0.1667, 0.8333, 0.1817], ["C", 0.0, 0.0, 0.1817], ["C", 0.1667, 0.3333, 0.1817], ["C", 0.3333, 0.6667, 0.1817], ["C", 0.3333, 0.1667, 0.1817], ["C", 0.5, 0.5, 0.1817], ["C", 0.6667, 0.8333, 0.1817], ["C", 0.5, 1.0, 0.1817], ["C", 0.6667, 0.3333, 0.1817], ["C", 0.8333, 0.6667, 0.1817], ["C", 0.8333, 0.1667, 0.1817], ["Si", 1.0, 0.5, 0.2238], ["Si", 0.1667, 0.8333, 0.2238], ["Si", 0.0, 0.0, 0.2238], ["Si", 0.1667, 0.3333, 0.2238], ["Si", 0.3333, 0.6667, 0.2238], ["Si", 0.3333, 0.1667, 0.2238], ["Si", 0.5, 0.5, 0.2238], ["Si", 0.6667, 0.8333, 0.2238], ["Si", 0.5, 1.0, 0.2238], ["Si", 0.6667, 0.3333, 0.2238], ["Si", 0.8333, 0.6667, 0.2238], ["Si", 0.8333, 0.1667, 0.2238], ["C", 0.1667, 0.6667, 0.2378], ["C", 0.3333, 0.0, 0.2378], ["C", 0.1667, 0.1667, 0.2378], ["C", 0.3333, 0.5, 0.2378], ["C", 0.5, 0.8333, 0.2378], ["C", 0.5, 0.3333, 0.2378], ["C", 0.6667, 0.6667, 0.2378], ["C", 0.8333, 0.0, 0.2378], ["C", 0.6667, 0.1667, 0.2378], ["C", 0.8333, 0.5, 0.2378], ["C", 0.0, 0.8333, 0.2378], ["C", 0.0, 0.3333, 0.2378], ["H", 0.1667, 0.6667, 0.2615], ["H", 0.3333, 0.0, 0.2615], ["H", 0.1667, 0.1667, 0.2615], ["H", 0.3333, 0.5, 0.2615], ["H", 0.5, 0.8333, 0.2615], ["H", 0.5, 0.3333, 0.2615], ["H", 0.6667, 0.6667, 0.2615], ["H", 0.8333, 0.0, 0.2615], ["H", 0.6667, 0.1667, 0.2615], ["H", 0.8333, 0.5, 0.2615], ["H", 0.0, 0.8333, 0.2615], ["H", 0.0, 0.3333, 0.2615], ["O", 0.2153, 0.5816, 0.8723], ["O", 0.005, 0.0072, 0.9608], ["O", 0.4811, 0.2535, 0.6997], ["O", 0.9827, 0.4836, 0.644], ["Ga", 0.4409, 0.9475, 0.8879], ["O", 0.6339, 0.9407, 0.7594], ["Ga", 0.1466, 0.9776, 0.6681], ["Ga", 0.8215, 0.4941, 0.6688], ["O", 0.4991, 0.819, 0.822], ["O", 0.1444, 0.2973, 0.8586], ["O", 0.5932, 0.6725, 0.7784], ["O", 0.8268, 0.1619, 0.6446], ["O", 0.535, 0.3752, 0.8821], ["O", 0.7206, 0.263, 0.9151], ["Ga", 0.563, 0.5603, 0.8778], ["O", 0.8362, 0.0456, 0.8292], ["Ga", 0.3413, 0.6261, 0.7198], ["Ga", 0.4724, 0.1612, 0.7937], ["O", 0.3388, 0.9924, 0.6899], ["O", 0.036, 0.8348, 0.7031], ["O", 0.6278, 0.1753, 0.8161], ["O", 0.2675, 0.8693, 0.8654], ["O", 0.8729, 0.8577, 0.7554], ["Ga", 0.3556, 0.6443, 0.8412], ["Ga", 0.2155, 0.2677, 0.7574], ["O", 0.9573, 0.4274, 0.7966], ["O", 0.4279, 0.815, 0.9141], ["Ga", 0.3016, 0.7971, 0.9438], ["Ga", 0.5714, 0.4138, 0.7242], ["Ga", 0.0224, 0.4656, 0.8348], ["O", 0.4261, 0.5172, 0.8462], ["O", 0.2528, 0.7286, 0.7043], ["O", 0.1548, 0.3361, 0.6455], ["Ga", 0.0631, 0.6844, 0.7154], ["O", 0.4989, 0.5059, 0.6478], ["O", 0.8472, 0.6713, 0.963], ["Ga", 0.6078, 0.5165, 0.7905], ["O", 0.2923, 0.15, 0.8518], ["O", 0.6713, 0.8532, 0.645], ["Ga", 0.5285, 0.1452, 0.6726], ["Ga", 0.9688, 0.2818, 0.7351], ["O", 0.8549, 0.1712, 0.9618], ["O", 0.6326, 0.7084, 0.9061], ["O", 0.0192, 0.3104, 0.9147], ["O", 0.4828, 0.9994, 0.9626], ["O", 0.3319, 0.6859, 0.7596], ["O", 0.6087, 0.0434, 0.8677], ["Ga", 0.0035, 0.7504, 0.9395], ["O", 0.0013, 0.1363, 0.7491], ["O", 0.9876, 0.4896, 0.9631], ["O", 0.6479, 0.8217, 0.9624], ["O", 0.1459, 0.4116, 0.7518], ["Ga", 0.3192, 0.8262, 0.6673], ["O", 0.9041, 0.034, 0.8958], ["Ga", 0.8849, 0.6916, 0.8356], ["O", 0.4643, 0.3348, 0.8051], ["Ga", 0.6476, 0.02, 0.8287], ["Ga", 0.1251, 0.6954, 0.8817], ["O", 0.2211, 0.2222, 0.9137], ["O", 0.6675, 0.4408, 0.7591], ["O", 0.6671, 0.322, 0.6484], ["Ga", 0.8801, 0.3325, 0.9395], ["O", 0.3695, 0.1988, 0.9622], ["O", 0.3211, 0.158, 0.6458], ["O", 0.9573, 0.2473, 0.6954], ["Ga", 0.942, 0.1616, 0.8636], ["O", 0.0229, 0.6124, 0.7546], ["Y", 0.6814, 0.2788, 0.8687], ["O", 0.8147, 0.9321, 0.703], ["O", 0.1748, 0.8454, 0.9643], ["O", 0.9579, 0.5065, 0.6967], ["O", 0.1681, 0.3201, 0.9639], ["O", 0.7081, 0.5343, 0.6978], ["O", 0.6436, 0.0892, 0.6983], ["O", 0.2064, 0.5711, 0.8151], ["O", 0.8272, 0.6468, 0.6457], ["O", 0.3235, 0.9865, 0.8035], ["Ga", 0.4959, 0.7741, 0.7815], ["O", 0.1669, 0.1137, 0.6977], ["Ga", 0.843, 0.4606, 0.7709], ["Y", 0.3175, 0.3327, 0.6773], ["O", 0.1682, 0.835, 0.6454], ["Ga", 0.0119, 0.9814, 0.7247], ["Ga", 0.3506, 0.206, 0.8901], ["O", 0.9794, 0.6019, 0.854], ["Ga", 0.8007, 0.0738, 0.6797], ["O", 0.1719, 0.2327, 0.7988], ["Ga", 0.7015, 0.8263, 0.7385], ["Ga", 0.2198, 0.9632, 0.8356], ["Ga", 0.3307, 0.0945, 0.7235], ["Ga", 0.0108, 0.1464, 0.9353], ["O", 0.4868, 0.9942, 0.6453], ["O", 0.3295, 0.6837, 0.646], ["O", 0.1245, 0.6862, 0.9213], ["Ga", 0.2983, 0.3096, 0.8304], ["O", 0.3842, 0.3772, 0.7346], ["O", 0.3714, 0.5013, 0.914], ["Y", 0.9712, 0.0129, 0.793], ["O", 0.7499, 0.6993, 0.8598], ["O", 0.433, 0.1031, 0.9064], ["O", 0.0238, 0.8815, 0.8266], ["Ga", 0.5449, 0.1776, 0.9422], ["Ga", 0.8243, 0.8313, 0.8937], ["Ga", 0.1435, 0.5537, 0.7752], ["O", 0.8043, 0.2771, 0.7493], ["O", 0.9739, 0.8031, 0.9031], ["Ga", 0.5073, 0.6814, 0.9384], ["O", 0.8963, 0.3097, 0.8579], ["O", 0.0012, 0.9836, 0.6459], ["Ga", 0.6371, 0.1044, 0.7395], ["O", 0.4843, 0.1243, 0.7525], ["O", 0.3401, 0.6683, 0.9639], ["O", 0.1955, 0.071, 0.7521], ["O", 0.7849, 0.5593, 0.8069], ["O", 0.5426, 0.6979, 0.7146], ["Ga", 0.3357, 0.35, 0.9449], ["Y", 0.6815, 0.7038, 0.674], ["Ga", 0.1944, 0.4142, 0.8939], ["O", 0.6737, 0.3298, 0.965], ["O", 0.2393, 0.4743, 0.6947], ["O", 0.4937, 0.5089, 0.9635], ["Ga", 0.0676, 0.4193, 0.6728]]}, "definitions": "The barrier for holes is the channel's valence edge less the insulator's, and that for electrons is the insulator's conduction edge less the channel's. By our own rule, the glass's valence edge passes over one filled level for every 20 anions, which in oxides usually puts it 0.2 to 0.7 eV under the highest, and with nitrogen can put it further. Its conduction edge passes over up to as many empty levels that are spread over fewer than ten atoms.", "notes_on_the_results": {"known_limit": "Against 12 measured cases on GaN and SiC, ten of this method's conduction edges were within about 0.8 eV, as often high as low. MgO's was about 3 eV too low, and that of an oxide of Al and Ti 1.5 eV too high. So a change in the barrier for electrons between insulators was no better than predicting none. "}, "run_times": ["r²SCAN and HSE06 on the channel's crystal (8 atoms): 8 s on 16 vCPUs (Intel Xeon).", "melt, quench and vibrations of the glass with PET-MAD, 6 runs (120 atoms): 2,027 to 2,249 s each on 4 vCPUs (AMD EPYC).", "r²SCAN relaxation of the glass in the DFT code, 6 runs (120 atoms): 120 to 262 s each on 16 vCPUs (AMD EPYC).", "levels of the glass in the DFT code, once with HSE06 and twice with dielectric-dependent PBE0, 6 runs (120 atoms): 415 to 576 s each on 16 vCPUs (AMD EPYC, Intel Xeon).", "melt and quench of the insulator on the channel with PET-MAD, 10 runs (290 atoms): 598 to 3,081 s each on 16 vCPUs (AMD EPYC, Intel Xeon).", "r²SCAN relaxation of the stack in the DFT code, 10 runs (386 atoms): 175 to 486 s each on 16 vCPUs (AMD EPYC, Intel Xeon)."]}